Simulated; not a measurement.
{"property": "hyperfine couplings of a paramagnetic defect, as ESR and ENDOR would see them", "host": "zinc-blende GaAs", "formula": "GaAs", "defect": "Ni on a site of Ga", "symbol": "Ni_Ga", "charge": 0, "spin_S": "3/2", "method": "HSE06 in the plane-wave PAW program VASP 6.6.1 (a patched build), in a supercell at a fixed spin. The starting structure and the spin came from an earlier search over sites, shapes and spins, in r²SCAN and HSE06 in our DFT code.", "no_result": "Its calculation didn't finish. So it has no couplings here, which says nothing of the real defect's.", "run_times": ["an HSE06 relaxation and hyperfine couplings in VASP, with no result as it passed its time limit: 60,004 s on 32 vCPUs (AMD EPYC)."]}